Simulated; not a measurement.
{"material": "amorphous As₁₉Te₈₁", "nominal_atomic_percent": {"As": 19.0, "Te": 81.0}, "how_its_cells_were_made": "A learned potential (a NEP) cooled 6 melts of about 100 atoms (starting temperature 1200 K) at 0.7 to 2.1 K/ps, under 0.3 GPa, and another, PET-MAD, annealed them. VASP, in r²SCAN+rVV10 without spin, then relaxed each glass's atoms and volume at 0 K. The melts were cooled under a load, which was chosen to bring six trial glasses near their measured densities. So fast a quench leaves more disorder than a real glass has, and the composition may really crystallise or unmix.", "cell": "Number 4 of 6. One cell's values scatter about the glass's.", "atoms_in_the_cell": {"As": 18, "Te": 79}, "structure": {"method": "A learned potential's quench, last relaxed in r²SCAN+rVV10 by our DFT code.", "cubic_cell_side_angstrom": 14.967, "positions_angstrom": {"As": [[7.38, 7.99, 13.65], [9.93, 13.2, 11.23], [4.45, 7.6, 10.0], [13.56, 14.17, 3.64], [4.8, 14.68, 6.51], [6.79, 7.49, 9.02], [6.35, 5.86, 5.01], [4.59, 1.4, 0.18], [14.17, 6.37, 12.65], [10.75, 1.78, 4.64], [3.83, 14.19, 10.02], [3.1, 4.81, 3.02], [12.96, 4.47, 11.63], [0.24, 12.87, 10.99], [7.57, 7.98, 4.81], [14.36, 8.81, 14.9], [12.43, 0.22, 5.62], [13.06, 13.16, 13.87]], "Te": [[9.99, 2.19, 11.29], [1.73, 6.34, 5.37], [5.94, 11.44, 2.41], [7.63, 1.43, 14.03], [7.71, 11.83, 11.76], [11.44, 3.88, 7.49], [11.93, 7.88, 9.48], [7.57, 1.54, 10.01], [4.16, 4.24, 0.52], [13.03, 8.92, 4.08], [1.73, 2.12, 5.7], [13.86, 9.33, 6.7], [1.27, 14.44, 9.15], [1.94, 12.07, 6.93], [10.63, 10.03, 14.76], [1.9, 4.52, 7.42], [5.55, 9.13, 5.92], [10.38, 12.39, 7.85], [6.97, 11.5, 5.05], [13.05, 0.91, 1.66], [8.34, 4.11, 4.78], [4.03, 10.02, 11.01], [11.74, 7.4, 12.22], [3.44, 12.61, 3.1], [1.81, 10.18, 9.03], [0.68, 4.27, 0.01], [9.52, 8.24, 6.65], [0.1, 10.92, 1.34], [14.07, 1.78, 6.88], [6.37, 5.87, 1.44], [7.26, 13.99, 0.83], [11.56, 11.37, 10.25], [10.31, 0.13, 2.64], [14.31, 5.15, 4.29], [4.65, 6.31, 12.27], [12.07, 7.87, 0.87], [8.36, 8.73, 1.06], [3.7, 2.19, 11.97], [8.75, 9.13, 11.7], [0.83, 7.12, 1.61], [0.61, 7.31, 10.62], [13.33, 14.6, 11.68], [4.88, 13.54, 14.38], [7.15, 0.85, 6.39], [2.19, 4.52, 11.43], [8.43, 3.41, 1.01], [10.43, 13.35, 13.82], [5.09, 12.66, 8.2], [14.02, 12.05, 6.89], [14.9, 2.76, 11.0], [10.52, 10.14, 4.12], [5.67, 5.58, 7.57], [0.85, 3.22, 2.75], [6.07, 3.95, 11.32], [8.38, 10.51, 7.9], [11.97, 3.52, 3.0], [5.46, 9.78, 13.72], [13.09, 10.69, 12.89], [4.37, 1.37, 8.6], [13.82, 5.97, 8.82], [3.11, 8.09, 0.22], [8.8, 14.1, 4.98], [6.44, 14.63, 11.86], [0.72, 1.57, 13.89], [11.04, 11.85, 1.94], [1.06, 14.42, 4.36], [1.75, 13.51, 13.1], [4.61, 7.87, 2.55], [5.83, 1.01, 2.57], [2.19, 0.68, 1.19], [11.57, 1.57, 9.14], [9.72, 4.92, 14.06], [10.52, 5.77, 4.35], [8.32, 5.84, 10.46], [4.49, 3.03, 4.39], [8.71, 4.46, 7.9], [12.34, 3.93, 14.23], [2.24, 10.55, 4.49], [2.04, 10.91, 14.38]]}}, "density": {"method": "The volume that VASP's r²SCAN+rVV10 gave after the learned potential's quench.", "known_error": "It was about 4% under the measured density in 32 chalcogenide glasses and films.", "g_per_cm3": 5.66}, "thermal_conductivity": {"method": "Calculated by the harmonic theory of Allen and Feldman, in r²SCAN+rVV10 without spin, by our plane-wave PAW DFT code. That relaxed the cell's atoms again at its volume, to 0.003 eV/Å, and found its force constants by perturbation theory, at 300 eV and Γ. They were interpolated to 4×4×4 wavevectors. The long-ranged forces of the Born charges are left out in this cell, where the filled and empty levels at that k-point, which may be a defect's, lie within 0.5 eV, and the levels there are smeared by 0.05 eV. A mode's diffusivity sums its couplings to the others by the heat flux, and we gave that sum's delta function a Gaussian's standard deviation of 0.28 meV, which is four spacings of the lower half of the modes. The modes have Bose–Einstein statistics, and the structure is frozen at every temperature. Anharmonicity, the long free paths of sound waves, any electrons' heat and a film's interfaces are left out.", "known_error": "It usually reads low, and it failed its check on changes. For about 35 chalcogenide glasses and films at room temperature, it gave a median of about 0.75 of the measured value, and 0.6 to 1.15 for eight in ten. Most bulk selenides read about 0.7, as did Ge₂Sb₂Te₅, the best-measured film, while one laboratory's films and two Te-rich glasses mostly read high. It followed the changes among bulk Ge–Ga–Se glasses, but among like tellurides it did worse than assuming none. Other temperatures are unchecked, and many such glasses soften or crystallise below 600 K.", "at_300_k_w_per_m_k": 0.131, "along_x_y_and_z_at_300_k_w_per_m_k": [0.146, 0.126, 0.121], "by_temperature_w_per_m_k": {"100 K": 0.124, "150 K": 0.128, "200 K": 0.13, "250 K": 0.13, "300 K": 0.131, "400 K": 0.131, "500 K": 0.131, "600 K": 0.132}}, "notes_on_the_results": {"remarks": ["1 of the 6 melts showed Bragg peaks at first, and ended amorphous only when cooled again, faster."]}, "run_times": ["r²SCAN+rVV10 relaxation, perturbation theory and Allen–Feldman sums in our DFT code (97 atoms): 1,239 s on 16 vCPUs (AMD EPYC)."]}